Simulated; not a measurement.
{"formula": "MoP2", "space_group": "Cmc2_1", "property": "pair of antisites", "of": {"defect": "Mo and P on each other's sites", "charge": 0}, "method": {"name": "r²SCAN supercell, relaxed in a fixed cell", "program": "dft", "known_error": "It wasn't checked against measurement; in our tests larger cells changed it by up to 0.52 eV, and may change it by more where the two atoms aren't neighbours or leave their sites."}, "notes": ["Two nearby atoms of unlike elements, from among Mo and P, were exchanged in a supercell of 60 atoms that repeats every 10.0 Å, and all atoms were relaxed in the fixed cell.", "An element's sites are numbered in the order in which the structure lists them."], "caution": "The crystal's structure or ground state is in some doubt; see the notes after the results.", "structure": {"cell": {"a": 3.162, "b": 11.197, "c": 5.001}, "sites": [["Mo", "4a", 0, 0.0934, 0], ["P", "4a", 0, 0.2995, 0.1967], ["P", "4a", 0, 0.4311, 0.8808]], "relaxed_in": "r²SCAN", "starting_structure": "a calculated one from the Materials Project"}, "values": {"energy_to_exchange_two_nearby_atoms_eV": 4.74}, "ground_state": {"method": "r²SCAN", "program": "dft", "energy_above_hull_meV_per_atom": 0, "magnetic_order": "none"}, "notes_on_the_results": {"notes": ["The cheapest pair is Mo–P2 (2.48 Å), whose exchange takes 4.74 eV.", "The mean distance to the atoms that were nearest to each site goes from 2.49 to 2.56 Å with P on Mo's site (6 P and 1 Mo, which end at 2.16 to 2.98 Å) and from 2.16 to 2.37 Å with Mo on P2's site (1 P). Those atoms are each site's nearest before the swap, and needn't be so afterwards. The distances that shorten by 0.4 Å or more, to under 3.6 Å, are 1 Mo–P from 3.16 to 2.56 Å, 1 Mo–Mo from 3.49 to 3.04 Å, 1 Mo–P from 3.83 to 3.40 Å and 1 P–P from 3.83 to 3.15 Å. In all, 1 P and 1 Mo move by 0.7 to 0.8 Å.", "A learned potential (PET-OMat) gave DFT its first guesses, and found no other low minimum by pushing the atoms around this pair, leaving aside any in which it goes back. Also relaxed: Mo–P1 (2.51 Å), 1.00 eV higher. That comparison is only on the relaxation's coarser k-points. A further pair was relaxed only with that potential, which puts Mo–P1 (2.50 Å) higher, though it can misrank them. The relaxation kept any symmetry that the pair has, which may be all that stops its atoms from going back.", "The remaining notes are on the crystal's structure and ground state.", "Learned potentials relaxed some other structures of this formula and put them higher, and DFT didn't calculate them, so one may still be lower."]}, "run_times": {"this_property": ["The learned potential PET-OMat, relaxations of a supercell with an antisite pair (60 atoms, 3 defect positions): 30 s on 16 vCPUs (AMD EPYC).", "r²SCAN relaxation in a fixed cell, 4 runs (60 atoms, 3×3×3 k-mesh): from 51 s (5 steps) to 3.0 min (spin-polarised, 9 steps) on 16 vCPUs (AMD EPYC), summing to 5.7 min.", "r²SCAN single point, 4 runs (60 atoms): from 43 s (3×3×3 k-mesh, spin-polarised) to 2.9 min (180 k-points) on 16 vCPUs (AMD EPYC), summing to 5.8 min.", "r²SCAN single point, 2 runs (6 atoms): 6 s (270 k-points) and 17 s (1,800 k-points) on 4 vCPUs (AMD EPYC).", "Together these used 3.2 vCPU-hours.", "Its runs, timed or not, include those on the perfect crystal."]}}